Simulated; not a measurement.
{"material": "amorphous Al₉₄Nb₆ oxide", "family": "amorphous high-κ oxides", "design": {"base": "Al", "second": "Nb", "second_percent": 6, "third": null, "third_percent": 0, "fourth": null, "fourth_percent": 0, "nitrogen": 0}, "nominal_atomic_percent": {"Al": 36.72, "Nb": 2.34, "O": 60.94}, "method": "One cell of this glass, which learned potentials quenched from the melt and DFT then relaxed. One cell's values scatter about the glass's. Springs kept the hot anions from pairing. So fast a quench leaves more disorder than a real glass has, and the composition may really crystallise or unmix. VASP then calculated the cells in r²SCAN+rVV10 at one k-point, without spin. A cell counts as relaxed if no force is over 0.15 eV/Å. A learned potential proposes how the ions follow a strain or a field, and directions in which it slides are pinned. That can leave one cell's modulus a fifth too high. The moduli are Voigt's averages, an upper bound. Neighbours are counted within 1.32 times the cation's usual distance to its three nearest anions, and their means are over the cations. The mean bond length averages each kind of bond's median. The formation energy is from the elements' crystals and molecules, whose runs had their own cutoff and k-meshes, with no correction. The electrons' responses are plain r²SCAN's. The spectrum is of independent electrons on a finer mesh, with the empty bands raised by HSE06's shift. Tauc's line is fitted where α is 30,000 to 200,000 per cm, and no gap is given where it ends well below the cells' lowest transitions. The index is at 633 nm, from ε∞ in a finite field, with that spectrum's dispersion.", "check_against_measurements": {"summary": "Against measurements on dense films and bulk glasses of oxides and oxynitrides, this method's mean error, and its root-mean-square error in a change, were: density 1% low and 5% (45 cases); Young's modulus 18% low and 21% (29 cases); index 1% high and 3% (34 cases); dielectric constant κ 3% low and 37% (76 cases); Tauc gap 13% low and 23% (31 cases, and 1 with no value). Over amorphous materials of all sorts, they were 1% high and 2% for 50 bond lengths, and 1% high and 13% for 53 coordination numbers. No formation energy or thermal conductivity was compared.", "properties": {"density": {"bar": "met", "least_change_taken_as_resolved": "12%"}, "Young's modulus": {"bar": "missed, with an error in a change of 21% (23% among films), against a bar of 11% and 64% for predicting no change", "least_change_taken_as_resolved": "26%"}, "refractive index": {"bar": "missed, with an error in a change of 4.1% among films, against a bar of 3.5% and 19% for predicting no change", "least_change_taken_as_resolved": "7%"}, "dielectric constant κ": {"bar": "missed, with an error in a change of 37% (45% among films), against a bar of 15% and 90% for predicting no change", "least_change_taken_as_resolved": "57%"}, "Tauc gap": {"bar": "missed, with an error in a change of 23%, against a bar of 9% and 39% for predicting no change", "least_change_taken_as_resolved": "26%"}, "mean bond length": {"bar": "missed, with an error in a change of 2.7% among films, against a bar of 2% and 22% for predicting no change", "least_change_taken_as_resolved": "4%"}, "mean coordination number": {"bar": "missed, with an error in a change of 13% (15% among films), against a bar of 10% and 69% for predicting no change", "least_change_taken_as_resolved": "17%"}}}, "atoms_in_the_cell": {"Al": 37, "Nb": 3, "O": 63}, "density_g_per_cm3": 3.469, "youngs_modulus_gpa": 155.088, "mean_coordination": 4.875, "mean_bond_length_angstrom": 1.832, "formation_energy_ev_per_atom": -3.213, "bulk_modulus_gpa": 135.372, "shear_modulus_gpa": 59.237, "failures": [], "structure_from_the_learned_potential": {"cubic_cell_side_angstrom": 10.313, "positions_angstrom": {"Al": [[7.134, 6.299, 8.192], [5.1, 2.271, 2.888], [8.151, 5.153, 5.281], [3.575, 1.387, 8.715], [1.509, 5.979, 0.892], [6.498, 1.25, 8.644], [5.081, 4.744, 6.112], [8.059, 3.634, 2.394], [3.581, 9.47, 6.186], [0.671, 7.508, 5.53], [6.928, 6.125, 0.657], [3.592, 1.865, 5.347], [2.246, 6.996, 7.6], [1.577, 0.043, 4.004], [5.826, 10.013, 1.025], [6.012, 3.368, 0.064], [2.189, 3.512, 2.814], [0.422, 2.955, 0.812], [4.789, 7.908, 2.347], [3.189, 6.274, 4.098], [1.439, 8.353, 2.364], [0.453, 2.427, 8.468], [2.383, 3.67, 7.102], [0.343, 5.424, 3.667], [8.612, 1.338, 0.462], [3.272, 8.737, 10.0], [2.989, 0.841, 1.33], [4.157, 5.816, 8.988], [5.908, 7.293, 5.967], [7.17, 8.831, 8.835], [9.316, 9.824, 4.668], [6.065, 9.965, 4.448], [0.284, 8.233, 10.071], [4.344, 5.069, 1.417], [8.279, 6.948, 3.532], [0.303, 2.561, 5.331], [8.551, 8.83, 1.769]], "Nb": [[9.774, 9.91, 7.877], [9.878, 5.32, 8.384], [7.174, 2.258, 5.327]], "O": [[0.811, 3.697, 3.991], [9.781, 9.001, 6.218], [5.03, 2.258, 9.194], [7.693, 10.253, 1.162], [2.102, 10.08, 2.365], [5.923, 9.169, 2.887], [0.526, 6.69, 7.266], [0.802, 8.766, 4.126], [7.266, 4.397, 1.08], [2.393, 8.174, 6.311], [8.371, 5.416, 7.033], [10.21, 8.961, 1.337], [0.785, 6.672, 2.419], [0.96, 4.432, 1.63], [7.342, 2.188, 9.927], [5.978, 10.045, 9.502], [3.058, 0.214, 9.972], [5.187, 8.884, 5.568], [8.655, 4.959, 3.421], [2.893, 5.31, 7.749], [7.991, 7.142, 1.744], [0.104, 0.935, 4.429], [6.578, 7.33, 9.664], [0.005, 3.788, 9.572], [1.987, 7.956, 0.622], [9.236, 2.48, 1.691], [3.902, 0.514, 7.242], [1.977, 2.271, 1.441], [0.48, 3.898, 7.193], [4.75, 0.931, 1.741], [4.912, 3.41, 1.511], [1.013, 9.136, 8.684], [1.957, 2.385, 5.892], [9.603, 6.514, 4.774], [3.474, 2.535, 3.636], [4.531, 6.188, 5.235], [4.06, 3.385, 6.342], [3.251, 7.745, 3.146], [3.005, 0.191, 4.91], [2.249, 2.538, 8.538], [5.345, 1.306, 4.653], [5.557, 5.808, 7.463], [5.468, 6.355, 1.882], [10.22, 1.306, 7.198], [1.657, 6.085, 4.862], [10.135, 1.331, 9.844], [7.01, 7.88, 7.287], [7.912, 0.1, 8.09], [3.237, 5.006, 2.855], [6.65, 2.022, 7.028], [7.09, 6.652, 4.805], [4.585, 8.721, 0.832], [3.55, 7.559, 8.702], [7.69, 0.326, 4.952], [0.452, 6.424, 9.798], [8.293, 5.618, 9.387], [8.963, 8.615, 9.317], [6.562, 4.163, 5.367], [5.453, 5.013, 9.901], [6.879, 2.589, 3.219], [3.12, 5.553, 0.215], [8.873, 3.097, 5.361], [8.569, 8.733, 3.529]]}}, "structure_relaxed_by_dft": {"cubic_cell_side_angstrom": 10.304, "positions_angstrom": {"Al": [[7.099, 6.232, 8.181], [5.113, 2.259, 2.898], [8.174, 5.14, 5.25], [3.558, 1.372, 8.711], [1.518, 6.047, 0.921], [6.453, 1.233, 8.615], [5.091, 4.724, 6.16], [8.088, 3.608, 2.377], [3.595, 9.461, 6.182], [0.664, 7.532, 5.537], [6.923, 6.101, 0.665], [3.594, 1.868, 5.348], [2.249, 6.981, 7.598], [1.585, 0.079, 4.007], [5.818, 9.998, 1.02], [6.002, 3.35, 0.082], [2.214, 3.526, 2.865], [0.458, 3.093, 0.874], [4.806, 7.908, 2.359], [3.217, 6.293, 4.139], [1.417, 8.394, 2.364], [0.414, 2.395, 8.421], [2.375, 3.656, 7.103], [0.375, 5.42, 3.66], [8.607, 1.312, 0.406], [3.273, 8.721, 9.999], [2.986, 0.876, 1.328], [4.156, 5.772, 9.002], [5.938, 7.345, 5.837], [7.122, 8.787, 8.791], [9.328, 9.822, 4.671], [6.088, 10.002, 4.412], [0.251, 8.231, 10.044], [4.365, 5.067, 1.437], [8.326, 6.931, 3.494], [0.288, 2.531, 5.374], [8.538, 8.838, 1.766]], "Nb": [[9.726, 9.962, 7.902], [9.876, 5.315, 8.367], [7.183, 2.286, 5.328]], "O": [[0.827, 3.691, 4.026], [9.784, 9.011, 6.221], [5.0, 2.261, 9.199], [7.679, 10.254, 1.15], [2.099, 10.106, 2.364], [5.946, 9.182, 2.864], [0.517, 6.683, 7.267], [0.816, 8.789, 4.128], [7.285, 4.372, 1.076], [2.402, 8.171, 6.319], [8.365, 5.403, 7.012], [10.192, 8.996, 1.313], [0.763, 6.727, 2.438], [0.968, 4.514, 1.721], [7.317, 2.167, 9.9], [5.959, 10.021, 9.493], [3.042, 0.208, 9.973], [5.198, 8.921, 5.512], [8.685, 4.951, 3.383], [2.852, 5.284, 7.78], [8.006, 7.14, 1.719], [0.1, 0.954, 4.396], [6.57, 7.291, 9.646], [0.003, 3.72, 9.584], [1.973, 7.958, 0.628], [9.269, 2.459, 1.615], [3.942, 0.5, 7.251], [1.978, 2.324, 1.421], [0.465, 3.894, 7.192], [4.746, 0.929, 1.736], [4.92, 3.4, 1.548], [0.975, 9.103, 8.651], [1.96, 2.373, 5.896], [9.608, 6.5, 4.778], [3.467, 2.498, 3.628], [4.553, 6.213, 5.317], [4.052, 3.372, 6.339], [3.274, 7.752, 3.168], [3.013, 0.195, 4.92], [2.214, 2.494, 8.518], [5.352, 1.338, 4.65], [5.529, 5.595, 7.614], [5.49, 6.354, 1.929], [10.152, 1.36, 7.062], [1.671, 6.101, 4.871], [9.976, 1.145, 9.588], [6.911, 7.793, 7.257], [7.819, 0.033, 7.981], [3.276, 5.006, 2.911], [6.659, 2.058, 7.035], [7.103, 6.64, 4.735], [4.581, 8.697, 0.838], [3.547, 7.528, 8.713], [7.699, 0.351, 4.937], [0.431, 6.409, 9.814], [8.288, 5.581, 9.371], [8.922, 8.607, 9.279], [6.544, 4.173, 5.329], [5.415, 5.014, 10.016], [6.912, 2.562, 3.203], [3.104, 5.55, 0.26], [8.866, 3.157, 5.34], [8.584, 8.726, 3.524]]}}, "run_times": ["melt and quench on the learned potential PET-MAD-S 1.6 (with VASP's single points, to correct its pressure), 6 runs (97 to 103 atoms): 5,702 to 8,240 s each on 4 vCPUs (AMD EPYC).", "r²SCAN+rVV10 relaxation in VASP, 6 runs (97 to 103 atoms): 170 to 728 s each on 16 vCPUs (AMD EPYC, Intel Xeon).", "r²SCAN response to a field in VASP, 4 runs (97 to 103 atoms): 521 to 1,518 s each on 16 vCPUs (AMD EPYC, Intel Xeon).", "r²SCAN+rVV10 force constants in VASP, 4 runs (97 to 103 atoms): 473 to 520 s each on 16 vCPUs (AMD EPYC, Intel Xeon).", "r²SCAN+rVV10 elastic constants in VASP, 6 runs (97 to 103 atoms): 620 to 890 s each on 16 vCPUs (AMD EPYC, Intel Xeon).", "HSE06 levels in VASP, 4 runs (97 to 103 atoms): 73 to 123 s each on 16 vCPUs (AMD EPYC, Intel Xeon).", "r²SCAN optical spectrum in VASP, 4 runs (97 to 103 atoms): 399 to 665 s each on 16 vCPUs (AMD EPYC, Intel Xeon)."]}